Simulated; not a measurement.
{"formula": "CuNbO3", "space_group": "C2/m", "property": "point defect", "of": {"defect": "Ni on Nb's site", "site": ["Nb", "4h", 0, 0.2015, 0.5]}, "method": {"name": "HSE06 supercell at one k-point, with the atoms held where r²SCAN left them after a search in PBEsol, and corrected for its size", "program": "VASP 6.6.1, with our DFT code for the band gap and the permittivities, and pydefect 0.10.1 for the correction", "known_error": "Twelve levels of V to Ni in five semiconductors, none an oxide or halide, lay 0.2 eV too near the valence band on average and up to 0.75."}, "notes": ["Only the nearest neighbours are listed, so longer bonds may be left out.", "The remaining notes are on the crystal's structure and ground state.", "r²SCAN binds monovalent Cu in oxides too weakly against divalent Cu and the metal, by about 0.1 eV for each Cu atom in our test against measurement. So it makes Cu₂O unstable against CuO and Cu, though the real one is stable.", "r²SCAN puts Cu's and Ag's filled d levels too high, so such a compound's gap is typically 0.8 to 1.5 eV too narrow, and can close."], "caution": "Some of these results are doubtful; see the notes after them.", "values": {"host_band_gap_eV": 2.21, "stable_charges": null, "transition_levels": [{"charges": "0/-1", "above_valence_band_eV": null, "below_conduction_band_eV": null}, {"charges": "-1/-2", "above_valence_band_eV": null, "below_conduction_band_eV": null}, {"charges": "-2/-3", "above_valence_band_eV": 0.31, "below_conduction_band_eV": 1.9}]}, "structure": {"cell": {"a": 9.545, "b": 8.549, "c": 6.746, "beta": 90.47}, "sites": [["Cu", "4g", 0, 0.1536, 0], ["Cu", "4i", 0.2184, 0, 0.2057], ["Nb", "4h", 0, 0.2015, 0.5], ["Nb", "4i", 0.2519, 0, 0.7297], ["O", "4i", 0.1287, 0, 0.4435], ["O", "4i", 0.3161, 0, 0.9803], ["O", "8j", 0.0956, 0.1636, 0.761], ["O", "8j", 0.131, 0.3381, 0.3913]], "relaxed_in": "r²SCAN", "starting_structure": "a measured one from the Crystallography Open Database"}, "ground_state": {"method": "r²SCAN", "program": "our DFT code", "energy_above_hull_meV_per_atom": 32, "magnetic_order": "none"}, "notes_on_the_results": {"notes": ["Charges from −1 to −3 were calculated, in a supercell of 80 atoms whose images lie 10.9 Å apart. There, at one mean-value k-point, away from Γ, VASP relaxed 14 defect structures with PBEsol, and then, with r²SCAN, the best at each charge that the defect held. A relaxation stops, often at its first step in the second functional, once it is predicted to gain under 4 meV more in the first or 8 meV in the second, and that gain is counted. One that runs out of steps may have up to 50 meV left. The size correction (after Kumagai and Oba) uses a static permittivity of 10 to 26 by axis. Of two sites it is on the one that is lowest at a charge of −3, by 1.04 eV in PBEsol. Its other charges were started only there, and on another site its levels may differ.", "VASP then ran HSE06 on three of the defect's structures and on the perfect cell, with the atoms held. Those are the states that were stable in r²SCAN or might become so, and the hybrid hasn't tested any other charge. The valence-band top is the perfect cell's highest level, moved by r²SCAN's step from its k-point to the true top, and the gap of 2.2 eV is HSE06's by our DFT code.", "As the Fermi level rises through the gap, the defect's charge seems to go from 0 to −1, then −2, then −3. (0/−1) isn't settled: at a charge of 0, a further hole may well be held like the one before it, but this method can't show by how much. (−1/−2) isn't settled: at a charge of −1, a further hole may well be held like the one before it, but this method can't show by how much. (−2/−3) lies 0.31 eV above the valence-band top and 1.90 eV below the conduction-band bottom. It isn't known whether the defect can turn positive.", "Counting from the valence-band top, the study from r²SCAN's energies, in the same gap, has (0/−1) not settled; (−1/−2) at 0.73 eV; (−2/−3) at 0.98 eV.", "At a charge of −3, with two unpaired electrons and 86% of the atoms' spin on one Ni, it has 6 O at 1.92 to 2.09 Å, where Nb had 6 O at 1.87 to 2.15 Å. At a charge of −2, with one unpaired electron and 74% of the atoms' spin on one Ni, it has 6 O at 1.86 to 2.11 Å, where Nb had 6 O at 1.87 to 2.15 Å.", "At a charge of −3, HSE06 leaves a force of 1.0 eV/Å, net of any in the perfect cell, on an atom, so that state might gain up to some tenths of an eV by relaxing.", "Where Ni has a partly filled d or f shell, its levels are less sure, since its structures and spins are r²SCAN's, and a hybrid too can misplace such a shell. Not every starting structure settled in the search for a distortion that traps a hole at a charge of −1, so a lower state at a charge of 0 may have been missed.", "These further numbers aren't settled. By HSE06's own states, at −1, −2 and −3, (−1/−2) lies 0.11 eV inside the valence band."]}, "run_times": {"this_property": ["Our DFT code, r²SCAN single point (20 atoms, 36 k-points): 9 s on 4 vCPUs (AMD EPYC).", "Our DFT code, HSE06 single point with band energies (20 atoms, 75 k-points, bands at 5 k-points): 4.6 min on 16 vCPUs (AMD EPYC).", "Our DFT code, r²SCAN single point with band energies (20 atoms, 72 k-points, bands at 4 k-points): 12 s on 4 vCPUs (AMD EPYC).", "Our DFT code, r²SCAN DFPT Γ-point phonons, permittivity and Born charges with their ground state (20 atoms, 96 k-points, further k-points of its own for the field's response): 1.8 min on 16 vCPUs (AMD EPYC).", "pydefect, finite-size charge corrections, 28 runs: 2 to 3 s each on 4 vCPUs, summing to 71 s.", "Its runs, timed or not, include those on the perfect crystal, and the semilocal search for the defect's structures."]}}